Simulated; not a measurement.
{"series": "Capture at the levels of Ca_Hf–W_Hf in monoclinic HfO₂", "what_changes": "the charge", "about": "These values are gathered from the members' own records, and the series may have further members that aren't given here. A pair of members is compared in the methods that have both. The methods disagree on it if two put it in opposite orders, each by more than any stated margin, and it's otherwise too close to tell if one is within that margin. Signs are counted likewise. A percentage is null where the mean size is within the margin. Agreement between methods doesn't show that they're right.", "quantities": [{"quantity": "the level above the valence band, in eV", "methods_and_checks": ["DFT, in supercells of 120 to 224 sites, with the screened hybrid HSE06, r²SCAN with 1/ε∞ of exact exchange (DD-r²SCAN), the middle-range hybrid HISS and plain r²SCAN. Each has its own band edges and its own curves, along the line between the two charges' minima. A small v is a vacancy. HSE06's levels passed their lab check, missing 55 measured ones, mostly in Si, Ge and GaN, by 0.13 eV on average (10% of the gap), while HISS's and r²SCAN's failed it. HSE06's differences within a host missed by 0.14 eV, nearly their own mean size, its only three in oxides were about 0.4 eV too shallow, and no gate oxide or silicon nitride was checked."], "members": [{"member": "(+3/+2)", "note": "Its own record has further notes. It's outside the gap in r²SCAN.", "HSE06": 0.23, "DD-r²SCAN": 0.73, "HISS": 0.77}, {"member": "(+1/0)", "note": "+1 is never the stable charge. Its own record has further notes. It's outside the gap in r²SCAN.", "HSE06": 0.54, "DD-r²SCAN": 1.04, "HISS": 1.09, "r²SCAN": -0.09}, {"member": "(0/-1)", "HSE06": 3.34, "DD-r²SCAN": 3.66, "HISS": 3.69, "r²SCAN": 2.72}, {"member": "(-1/-2)", "HSE06": 4.0, "DD-r²SCAN": 4.31, "HISS": 4.45, "r²SCAN": 3.3}, {"member": "(-2/-3)", "note": "Its own record has further notes. It's outside the gap in r²SCAN.", "HSE06": 5.41, "DD-r²SCAN": 5.78, "HISS": 6.0, "r²SCAN": 4.67}]}, {"quantity": "the mean of the two charges' relaxation energies, in eV", "methods_and_checks": ["DFT, in supercells of 120 to 224 sites, with the screened hybrid HSE06, r²SCAN with 1/ε∞ of exact exchange (DD-r²SCAN), the middle-range hybrid HISS and plain r²SCAN. Each has its own band edges and its own curves, along the line between the two charges' minima. A small v is a vacancy. These missed their lab check: 20 in HSE06, mostly in GaN, were too large by 0.17 eV on average (53% of their mean), as an offset and not a factor, though changes within a host were good to 28%."], "members": [{"member": "(+3/+2)", "note": "Its own record has further notes. HSE06's, DD-r²SCAN's, HISS's and r²SCAN's rest on an extended curve.", "HSE06": 1.13, "DD-r²SCAN": 1.29, "HISS": 1.44}, {"member": "(+1/0)", "note": "+1 is never the stable charge. Its own record has further notes. HSE06's, DD-r²SCAN's and r²SCAN's rest on an extended curve.", "HSE06": 1.17, "DD-r²SCAN": 1.32, "HISS": 1.43}, {"member": "(0/-1)", "HSE06": 0.92, "DD-r²SCAN": 0.96, "r²SCAN": 0.85}, {"member": "(-1/-2)", "HSE06": 0.96, "DD-r²SCAN": 1.02, "HISS": 1.05}, {"member": "(-2/-3)", "note": "Its own record has further notes. HSE06's, DD-r²SCAN's and r²SCAN's rest on an extended curve.", "HSE06": 1.33, "DD-r²SCAN": 1.4, "HISS": 1.45, "r²SCAN": 1.19}]}, {"quantity": "the classical barrier to capturing an electron, in eV, where the level is in the gap and the curves give one under 2.5", "methods_and_checks": ["DFT, in supercells of 120 to 224 sites, with the screened hybrid HSE06, r²SCAN with 1/ε∞ of exact exchange (DD-r²SCAN), the middle-range hybrid HISS and plain r²SCAN. Each has its own band edges and its own curves, along the line between the two charges' minima. A small v is a vacancy. These missed their lab check: half of 16 in HSE06 were 0.12 to 2.3 eV where the measured activation energy is under 0.09, so a high one doesn't show that the real capture is slow."], "members": [{"member": "(+3/+2)", "note": "Its own record has further notes. HSE06's is over 2.5."}, {"member": "(+1/0)", "note": "+1 is never the stable charge. Its own record has further notes. HSE06's is over 2.5."}, {"member": "(0/-1)", "note": "DD-r²SCAN's and r²SCAN's rest on an extended curve."}, {"member": "(-1/-2)", "r²SCAN": 0.06}, {"member": "(-2/-3)", "note": "Its own record has further notes. DD-r²SCAN's rests on an extended curve.", "DD-r²SCAN": 0.08}]}, {"quantity": "the classical barrier to capturing a hole, in eV, where the level is in the gap and the curves give one under 2.5", "methods_and_checks": ["DFT, in supercells of 120 to 224 sites, with the screened hybrid HSE06, r²SCAN with 1/ε∞ of exact exchange (DD-r²SCAN), the middle-range hybrid HISS and plain r²SCAN. Each has its own band edges and its own curves, along the line between the two charges' minima. A small v is a vacancy. These missed their lab check: half of 16 in HSE06 were 0.12 to 2.3 eV where the measured activation energy is under 0.09, so a high one doesn't show that the real capture is slow."], "members": [{"member": "(+3/+2)", "note": "Its own record has further notes. DD-r²SCAN's and HISS's rest on an extended curve.", "DD-r²SCAN": 0.05, "HISS": 0.07}, {"member": "(+1/0)", "note": "+1 is never the stable charge. Its own record has further notes. HSE06's and DD-r²SCAN's rest on an extended curve.", "HSE06": 0.08, "DD-r²SCAN": 0.01, "HISS": 0.02}, {"member": "(0/-1)"}, {"member": "(-1/-2)", "note": "HSE06's is over 2.5. r²SCAN's rests on an extended curve."}, {"member": "(-2/-3)", "note": "Its own record has further notes. HSE06's is over 2.5."}]}]}